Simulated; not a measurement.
{"formula": "Ba3ZnO4", "space_group": "R-3c", "property": "lattice thermal conductivity", "of": {"temperature_K": 300}, "method": {"name": "the phonons' Boltzmann equation with three-phonon, four-phonon and isotope scattering, and wave-like tunnelling between branches, on forces from r²SCAN", "program": "The DFT code, phono3py 4.13 and FourPhonon 1.3, with our own scripts for the force constants", "known_error": "In our test of r²SCAN near 300 K on 7 crystals with such strongly damped phonons, it was typically a factor of 1.4 from the measured value, and mostly too low."}, "notes": ["The crystal is taken as perfectly ordered, and any mixing of its elements on one kind of site, as in a solid solution, would usually lower the conductivity, and greatly if their masses differ widely.", "The conductivity is a mean over directions, for the perfect lattice as it is at 0 K, whether or not that survives to this temperature.", "The force constants were fitted to the forces in 84 randomly displaced supercells, with Born charges found by perturbation theory with r²SCAN.", "The strongest bonds set the cubic forces' share, which says little of a loosely held atom.", "The carriers' medians are weighted by the heat that each mode carries, and that of the free path needn't be the product of the other two. These medians follow whichever modes still carry the heat, so more scattering can raise them.", "Branches are counted from the lowest at each wavevector.", "The phonons' mesh has 441 wavevectors, and a listed mode's share of the heat is that of all its equivalent wavevectors together. The modes nearest Γ also stand for the longer waves that the mesh misses, so their shares, and those of the lowest frequencies, depend on the mesh.", "Tunnelling between branches is in the conductivity, and is left out of the shares of the heat and of the medians.", "The grains' walls are taken to scatter every phonon.", "Wavevectors q are in the reciprocal axes of the conventional cell.", "The remaining notes are on the crystal's structure and ground state.", "The gap in r²SCAN is typically 20 to 30% too narrow, by our tests."], "caution": "Some of these results are doubtful; see the notes after them.", "structure": {"cell": {"a": 7.904, "c": 16.534}, "sites": [["Ba", "18e", 0.4118, 0, 0.25], ["Zn", "6a", 0, 0, 0.25], ["O", "6b", 0, 0, 0], ["O", "18e", 0.7624, 0, 0.25]], "relaxed_in": "r²SCAN", "starting_structure": "a calculated one, made by putting other elements into a structure from the Materials Project or the Crystallography Open Database and relaxing it with the learned potential PET-OMat"}, "values": {"conductivity_W_per_m_K": 1.9, "conductivity_by_axis_W_per_m_K": {"a": 1.9, "b": 1.9, "c": 1.9}, "isotopically_pure_conductivity_W_per_m_K": 1.9, "conductivity_in_100_nm_grains_W_per_m_K": 1.6, "frequency_below_which_heat_is_carried_in_100_nm_grains_cm-1": {"50%": 53, "90%": 192}, "percent_of_heat_by_the_lowest_three_branches_in_100_nm_grains": 58, "lattice_thermal_diffusivity_mm2_per_s": 0.96, "isochoric_heat_capacity_MJ_per_m3_K": 1.99, "heat_carriers": {"median_free_path_nm": 13, "median_speed_km_per_s": 2.2, "median_lifetime_ps": 5.7, "percent_of_heat_capacity_that_carries_half_the_heat": 0.97}, "frequency_below_which_heat_is_carried_cm-1": {"50%": 44, "90%": 157}, "percent_of_heat_by_frequency_cm-1": {"0 to 50": 58, "50 to 100": 24, "100 to 150": 8, "150 to 200": 3, "200 to 250": 2, "250 to 300": 2, "over 300": 4}, "percent_of_heat_by_branch": {"1": 23, "2": 25, "3": 18, "4": 3, "5": 2, "6": 1, "7 to 48": 28}, "modes_that_carry_the_most_heat": [{"branch": 3, "at": "q = (1/7, 0, 0)", "equivalent_wavevectors": 6, "frequency_cm-1": 33, "speed_km_per_s": 4.6, "lifetime_ps": 14, "percent_of_heat": 6.5}, {"branch": 1, "at": "q = (1/7, 0, 0)", "equivalent_wavevectors": 6, "frequency_cm-1": 16, "speed_km_per_s": 2.3, "lifetime_ps": 49, "percent_of_heat": 6.0}, {"branch": 2, "at": "q = (1/7, 0, 0)", "equivalent_wavevectors": 6, "frequency_cm-1": 18, "speed_km_per_s": 2.6, "lifetime_ps": 31, "percent_of_heat": 4.6}, {"branch": 3, "at": "q = (1/7, 0, 1/3)", "equivalent_wavevectors": 6, "frequency_cm-1": 44, "speed_km_per_s": 4.4, "lifetime_ps": 8.7, "percent_of_heat": 3.4}, {"branch": 2, "at": "q = (0, 1/7, 1/3)", "equivalent_wavevectors": 6, "frequency_cm-1": 26, "speed_km_per_s": 2.6, "lifetime_ps": 23, "percent_of_heat": 3.2}, {"branch": 3, "at": "q = (0, 1/7, 1/3)", "equivalent_wavevectors": 6, "frequency_cm-1": 40, "speed_km_per_s": 4.0, "lifetime_ps": 8.9, "percent_of_heat": 2.9}, {"branch": 2, "at": "q = (0, 0, 1/3)", "equivalent_wavevectors": 2, "frequency_cm-1": 16, "speed_km_per_s": 2.2, "lifetime_ps": 55, "percent_of_heat": 2.2}, {"branch": 1, "at": "q = (0, 0, 1/3)", "equivalent_wavevectors": 2, "frequency_cm-1": 16, "speed_km_per_s": 2.2, "lifetime_ps": 55, "percent_of_heat": 2.2}], "heat_capacity_weighted_anharmonic_linewidth_percent_of_frequency": 4.8, "cubic_forces_at_classical_thermal_displacements_percent_of_harmonic": 22, "four_phonon_percent_of_heat_carrying_phonons_scattering": 10, "tunnelling_percent_of_conductivity": 22}, "ground_state": {"method": "r²SCAN", "program": "dft", "energy_above_hull_meV_per_atom": 27, "magnetic_order": "none"}, "notes_on_the_results": {"notes": ["The conductivity would be 9% higher without four-phonon scattering, and unchanged in the relaxation-time approximation.", "Our own correction for the longest sound waves, which phono3py's mesh samples poorly, gives 12% of the conductivity.", "Tunnelling isn't calculated again for the mean values without four-phonon scattering, with one isotope of each element and in grains, but is held at 0.42 W/(m K).", "By the fitted force constants, the lowest optical mode at Γ is 60 cm⁻¹, with 99% of its kinetic energy on Ba; and the lowest mode of the waves that double the cell, at q = (1/2, 0, 1/2), is 48 cm⁻¹, with 87% of its kinetic energy on Ba.", "At 300 K its phonons are strongly damped. Heat then also shifts their frequencies, which is left out, and can change the value by a third or more.", "A separate calculation of its harmonic spectrum, by frozen waves, found no imaginary mode at its own wavevectors."]}, "run_times": {"this_property": ["Drawing of randomly displaced supercells: 1 s on 4 vCPUs (Intel Xeon).", "r²SCAN single point, 42 runs: from 8 s (64 atoms, 4 k-points) to 25 s (80 atoms, 6 k-points) on 16 vCPUs (AMD EPYC), summing to 9.0 min.", "r²SCAN single point, 46 runs: from 14 s (48 atoms, 4 k-points) to 36 s (80 atoms, 2 k-points) on 4 vCPUs (AMD EPYC), summing to 17 min.", "r²SCAN DFPT permittivity and Born charges with their ground state (16 atoms, 4×4×4 k-mesh, further k-points of its own for the field's response): 15 s on 16 vCPUs (AMD EPYC).", "phono3py and FourPhonon, phonon Boltzmann transport with three-phonon scattering and randomly sampled four-phonon processes, after a fit of force constants to given forces (16 atoms, 441 three-phonon q-points): 3.1 min on 16 vCPUs (AMD EPYC).", "Together these used 4.4 vCPU-hours."]}}